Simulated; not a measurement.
{"material": "amorphous B₂Hf₂O₇ on SiGe₃", "family": "amorphous insulators on silicon, germanium and other cubic channels", "design": {"channel": "SiGe3", "host": "Hf", "guest": "B", "share": 0.5, "nitrogen": 0}, "what": "one cell of amorphous B₂Hf₂O₇", "formula": "Hf20B20O70", "method": "Quenched from the melt with the learned potential PET-MAD, which also gave the vibrations, and relaxed with its cell in r²SCAN (our DFT code). The gap with vibrations is from one snapshot, so its difference from the gap at rest is noisy. A gap is at Γ. It passes over one filled level for every 20 anions, and up to as many empty ones that are spread over fewer than ten atoms. The optical permittivity is from r²SCAN in VASP.", "check_against_measurements": {"summary": "This method failed its check, against internal photoemission from one group on 12 channels and photoemission from seven groups on silicon. Between channels, a change in the insulator's conduction edge over the channel's valence edge was 0.68 eV off (root mean square), where 0.5 was allowed and predicting no change gives 0.70. A change of insulator was 0.69 eV off for electrons, against 0.64, and 0.87 for holes, against 0.92. Without silica, both were about twice as far off as predicting no change. Against internal photoemission, the conduction edges of insulators other than silica lay 0.5 eV too low on silicon, on average, and 0.5 eV too high on germanium. Barriers for holes were 0.7 eV too high on average, and Al₂O₃'s and HfO₂'s on silicon 0.9 to 2.3 eV too high. Nine of the alloy channels weren't compared, SiGe among them. The channel's gap, which the barrier for electrons subtracts, is unchecked, as are the density, the permittivity and the bonds.", "properties": {}}, "caveats": ["By our own rule, a cell is partly crystallised if its cations' strongest Bragg peak is over half a perfect crystal's. Glassy ones have 0.15 to 0.4 of it, and some lie between.", "The hybrid's gaps of these glasses can miss those of real films by about 2 eV either way. Silica's is 9.9 eV against a measured 8.9 (Afanas'ev and Stesmans, 2000)."], "quench_ps": 13.8, "partly_crystallised": false, "density_g_cm3": 5.319, "optical_permittivity_zz": 2.971, "gap_ev": {"r2scan": 4.999, "hse06": 6.105, "dielectric_dependent_pbe0": 7.705, "dielectric_dependent_pbe0_with_vibrations": 7.48}, "cations": {"B": {"anions_around": 3.05, "median_bond_angstrom": 1.374}, "Hf": {"anions_around": 6.0, "median_bond_angstrom": 2.09}}, "largest_force_left_ev_angstrom": 0.016, "structure_from_learned_potential": {"lattice_angstrom": [[11.58, 0.0, 0.0], [0.0, 11.58, 0.0], [0.0, 0.0, 11.58]], "sites_fractional": [["B", 0.9831, 0.3865, 0.5763], ["O", 0.0684, 0.2709, 0.0354], ["O", 0.6863, 0.9958, 0.3895], ["Hf", 0.4676, 0.2139, 0.4337], ["O", 0.2125, 0.5975, 0.7741], ["Hf", 0.7786, 0.0645, 0.7699], ["O", 0.4795, 0.1023, 0.5747], ["O", 0.3451, 0.4635, 0.0774], ["Hf", 0.7792, 0.5896, 0.7861], ["O", 0.9292, 0.6531, 0.3609], ["O", 0.6072, 0.4795, 0.4784], ["O", 0.343, 0.3793, 0.8336], ["O", 0.4736, 0.9374, 0.7092], ["Hf", 0.0489, 0.5446, 0.7973], ["O", 0.589, 0.6733, 0.6394], ["B", 0.5345, 0.9653, 0.808], ["O", 0.3214, 0.3028, 0.3074], ["Hf", 0.761, 0.1614, 0.3799], ["O", 0.2483, 0.4164, 0.6248], ["O", 0.7874, 0.7225, 0.0834], ["Hf", 0.03, 0.2078, 0.2104], ["O", 0.2491, 0.1985, 0.9617], ["O", 0.361, 0.7477, 0.6376], ["Hf", 0.9528, 0.6573, 0.5511], ["O", 0.4776, 0.3582, 0.5728], ["B", 0.9524, 0.762, 0.324], ["O", 0.9004, 0.5209, 0.901], ["B", 0.9938, 0.9197, 0.3086], ["O", 0.6075, 0.3597, 0.1121], ["Hf", 0.2677, 0.5828, 0.6053], ["O", 0.5363, 0.8734, 0.8826], ["O", 0.0244, 0.3929, 0.2134], ["Hf", 0.0352, 0.1273, 0.486], ["B", 0.9125, 0.0693, 0.0122], ["Hf", 0.3434, 0.2905, 0.6879], ["O", 0.0251, 0.0303, 0.3215], ["B", 0.7951, 0.608, 0.1007], ["B", 0.4929, 0.467, 0.5197], ["O", 0.9951, 0.4353, 0.6828], ["O", 0.4133, 0.546, 0.5134], ["O", 0.6854, 0.147, 0.2224], ["O", 0.6525, 0.2389, 0.4846], ["B", 0.3655, 0.1855, 0.9817], ["O", 0.5233, 0.2503, 0.7536], ["O", 0.8871, 0.5506, 0.1515], ["Hf", 0.9784, 0.4289, 0.0425], ["B", 0.414, 0.7599, 0.334], ["O", 0.1346, 0.2245, 0.3664], ["O", 0.5363, 0.3548, 0.3338], ["O", 0.2998, 0.2233, 0.4892], ["B", 0.3688, 0.8095, 0.535], ["B", 0.2482, 0.2538, 0.3863], ["O", 0.4798, 0.851, 0.3045], ["B", 0.6239, 0.4741, 0.1178], ["O", 0.734, 0.9415, 0.6614], ["O", 0.9442, 0.6651, 0.735], ["B", 0.6268, 0.4219, 0.3746], ["O", 0.4298, 0.1406, 0.8951], ["O", 0.9423, 0.0249, 0.7697], ["O", 0.4682, 0.1052, 0.3092], ["O", 0.0564, 0.8162, 0.2935], ["Hf", 0.576, 0.9849, 0.259], ["Hf", 0.9006, 0.4559, 0.3179], ["O", 0.7799, 0.6225, 0.6042], ["O", 0.7707, 0.2117, 0.6957], ["O", 0.909, 0.1117, 0.1223], ["O", 0.7305, 0.4355, 0.3211], ["O", 0.1195, 0.6296, 0.5469], ["Hf", 0.4291, 0.3561, 0.1771], ["B", 0.6829, 0.685, 0.5693], ["O", 0.9462, 0.4617, 0.4875], ["O", 0.4144, 0.219, 0.0833], ["O", 0.6218, 0.2247, 0.9324], ["O", 0.6974, 0.4513, 0.7409], ["O", 0.3481, 0.7518, 0.434], ["Hf", 0.4977, 0.7385, 0.7639], ["O", 0.1415, 0.013, 0.8062], ["B", 0.4875, 0.6371, 0.1806], ["B", 0.0308, 0.0178, 0.8446], ["O", 0.8698, 0.0716, 0.4887], ["B", 0.1686, 0.2027, 0.0452], ["O", 0.8429, 0.329, 0.0498], ["B", 0.5405, 0.1791, 0.8575], ["O", 0.8087, 0.083, 0.9528], ["O", 0.6001, 0.0604, 0.8183], ["O", 0.1231, 0.0438, 0.6001], ["O", 0.1215, 0.4969, 0.9536], ["Hf", 0.7242, 0.213, 0.0635], ["O", 0.0017, 0.2738, 0.5615], ["O", 0.9358, 0.8208, 0.5387], ["Hf", 0.6469, 0.316, 0.6549], ["O", 0.4131, 0.6606, 0.2679], ["O", 0.7033, 0.5396, 0.0628], ["O", 0.8965, 0.2624, 0.3341], ["O", 0.2541, 0.1519, 0.713], ["Hf", 0.6397, 0.7907, 0.0182], ["O", 0.6335, 0.9347, 0.1041], ["O", 0.5166, 0.7099, 0.0952], ["B", 0.1733, 0.0689, 0.705], ["O", 0.4229, 0.6276, 0.8604], ["O", 0.67, 0.7019, 0.8579], ["B", 0.4501, 0.9951, 0.6025], ["O", 0.1757, 0.1456, 0.1471], ["O", 0.8812, 0.8653, 0.3245], ["O", 0.0103, 0.024, 0.9635], ["Hf", 0.3034, 0.5123, 0.9183], ["O", 0.3945, 0.9241, 0.5268], ["O", 0.691, 0.7625, 0.4835], ["Hf", 0.7897, 0.9044, 0.5059], ["O", 0.5364, 0.5271, 0.1845]]}, "structure_after_r2scan": {"lattice_angstrom": [[11.672, 0.074, -0.013], [0.074, 11.241, 0.089], [-0.013, 0.089, 11.675]], "sites_fractional": [["B", 0.9859, 0.3851, 0.5748], ["O", 0.0705, 0.2644, 0.0349], ["O", 0.6854, 0.9975, 0.393], ["Hf", 0.4657, 0.2209, 0.4361], ["O", 0.2103, 0.6013, 0.774], ["Hf", 0.7801, 0.0577, 0.7686], ["O", 0.4715, 0.1189, 0.589], ["O", 0.3475, 0.467, 0.0759], ["Hf", 0.7808, 0.5962, 0.7861], ["O", 0.925, 0.6463, 0.3585], ["O", 0.6071, 0.4855, 0.4816], ["O", 0.3375, 0.3711, 0.8393], ["O", 0.4673, 0.9441, 0.7153], ["Hf", 0.0491, 0.5474, 0.7977], ["O", 0.5931, 0.6729, 0.6417], ["B", 0.5285, 0.9706, 0.8136], ["O", 0.3171, 0.3071, 0.3021], ["Hf", 0.7608, 0.165, 0.3839], ["O", 0.2556, 0.4152, 0.6307], ["O", 0.788, 0.7308, 0.0799], ["Hf", 0.0298, 0.1998, 0.2089], ["O", 0.2491, 0.1829, 0.9634], ["O", 0.3641, 0.7529, 0.635], ["Hf", 0.9559, 0.6489, 0.5512], ["O", 0.4789, 0.3622, 0.5768], ["B", 0.9466, 0.7574, 0.3192], ["O", 0.9018, 0.5237, 0.8998], ["B", 0.987, 0.9165, 0.3027], ["O", 0.6098, 0.3586, 0.1169], ["Hf", 0.2686, 0.5862, 0.6071], ["O", 0.5264, 0.8762, 0.8883], ["O", 0.0238, 0.3901, 0.2107], ["Hf", 0.0359, 0.1226, 0.4844], ["B", 0.9142, 0.06, 0.0084], ["Hf", 0.35, 0.2831, 0.6935], ["O", 0.0201, 0.0286, 0.3193], ["B", 0.7935, 0.6128, 0.0999], ["B", 0.4929, 0.4732, 0.5217], ["O", 0.9968, 0.4433, 0.676], ["O", 0.412, 0.5531, 0.5119], ["O", 0.6912, 0.1492, 0.2261], ["O", 0.6519, 0.2404, 0.4878], ["B", 0.3656, 0.18, 0.9804], ["O", 0.5298, 0.2592, 0.7615], ["O", 0.8848, 0.551, 0.1489], ["Hf", 0.9793, 0.428, 0.0411], ["B", 0.414, 0.7656, 0.3345], ["O", 0.1347, 0.2205, 0.3636], ["O", 0.533, 0.3634, 0.3387], ["O", 0.2984, 0.2264, 0.4846], ["B", 0.3724, 0.8175, 0.5332], ["B", 0.2467, 0.254, 0.3816], ["O", 0.4873, 0.8532, 0.3073], ["B", 0.6219, 0.4767, 0.1209], ["O", 0.7356, 0.9319, 0.6621], ["O", 0.9453, 0.6713, 0.7327], ["B", 0.626, 0.4268, 0.3787], ["O", 0.4318, 0.1388, 0.8925], ["O", 0.9434, 0.0191, 0.7678], ["O", 0.4727, 0.1141, 0.3103], ["O", 0.0483, 0.8107, 0.2831], ["Hf", 0.5796, 0.9906, 0.2595], ["Hf", 0.9002, 0.4546, 0.3145], ["O", 0.783, 0.6188, 0.6048], ["O", 0.77, 0.2108, 0.6963], ["O", 0.9098, 0.1018, 0.1181], ["O", 0.7297, 0.4348, 0.3262], ["O", 0.1224, 0.6288, 0.5426], ["Hf", 0.4299, 0.3553, 0.1762], ["B", 0.6844, 0.6806, 0.5687], ["O", 0.9475, 0.4576, 0.4832], ["O", 0.4125, 0.2179, 0.08], ["O", 0.6201, 0.2219, 0.9419], ["O", 0.7011, 0.4533, 0.7475], ["O", 0.3467, 0.7634, 0.4323], ["Hf", 0.4999, 0.7405, 0.7634], ["O", 0.1412, 0.0034, 0.8037], ["B", 0.4817, 0.6429, 0.1803], ["B", 0.0315, 0.0097, 0.8421], ["O", 0.8703, 0.0703, 0.4906], ["B", 0.1691, 0.191, 0.0462], ["O", 0.8452, 0.3259, 0.0481], ["B", 0.5443, 0.1812, 0.8617], ["O", 0.8108, 0.0752, 0.9495], ["O", 0.6037, 0.0606, 0.8183], ["O", 0.1241, 0.0352, 0.5981], ["O", 0.1216, 0.4952, 0.9524], ["Hf", 0.7287, 0.2066, 0.0648], ["O", 0.0068, 0.2688, 0.5663], ["O", 0.9375, 0.8166, 0.5288], ["Hf", 0.6479, 0.3215, 0.6566], ["O", 0.407, 0.6664, 0.2665], ["O", 0.6989, 0.5467, 0.0667], ["O", 0.8999, 0.2596, 0.335], ["O", 0.2538, 0.1444, 0.7102], ["Hf", 0.6355, 0.7962, 0.0186], ["O", 0.6322, 0.9445, 0.1026], ["O", 0.5103, 0.7181, 0.0949], ["B", 0.1731, 0.0607, 0.7024], ["O", 0.424, 0.6227, 0.8516], ["O", 0.6698, 0.7099, 0.8582], ["B", 0.4473, 0.0048, 0.61], ["O", 0.1748, 0.1323, 0.1486], ["O", 0.8757, 0.8643, 0.3206], ["O", 0.0116, 0.0141, 0.9602], ["Hf", 0.3015, 0.5117, 0.9167], ["O", 0.4032, 0.9344, 0.5275], ["O", 0.6904, 0.7574, 0.4796], ["Hf", 0.789, 0.9005, 0.5058], ["O", 0.5337, 0.5303, 0.1855]]}, "run_times": ["r²SCAN and HSE06 on the channel's crystal in our DFT code (8 atoms): 227 s on 16 vCPUs (AMD EPYC).", "melt, quench and vibrations of the glass with PET-MAD, 6 runs (110 atoms): 899 to 1,088 s each on 4 vCPUs (Intel Xeon).", "r²SCAN relaxation of the glass in our DFT code, 6 runs (110 atoms): 247 to 1,365 s each on 16 vCPUs (AMD EPYC, Intel Xeon).", "levels of the glass in our DFT code, once with HSE06 and twice with dielectric-dependent PBE0, 6 runs (110 atoms): 320 to 625 s each on 16 vCPUs (AMD EPYC, Intel Xeon).", "melt and quench of the insulator on the channel with PET-MAD, 10 runs (236 atoms): 1,027 to 1,796 s each on 16 vCPUs (AMD EPYC).", "r²SCAN relaxation of the stack in our DFT code, 10 runs (236 atoms): 247 to 826 s each on 16 vCPUs (AMD EPYC, Intel Xeon)."]}